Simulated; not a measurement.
{"series": "On β-ZrF₄(100) with one added ZrF₄ unit, one Zr atom takes 1 of an anionic ligand in exchange for the surface's halide", "what_changes": "the ligand", "about": "These values are gathered from the members' own records, and the series may have further members that aren't given here. A pair of members is compared in the methods that have both. The methods disagree on it if two put it in opposite orders, each by more than any stated margin, and it's otherwise too close to tell if one is within that margin. Signs are counted likewise. A percentage is null where the mean size is within the margin. Agreement between methods doesn't show that they're right.", "quantities": [{"quantity": "the energy to take up the last ligand from its acid, in eV", "methods_and_checks": ["A model of a step in thermal atomic layer etching. Materials and reagents are varied systematically, so this pair needn't be a known or workable etch. Each value is the energy of its equation's right side less the left, so a large positive one is a very unfavourable step. What isn't in square brackets is a gas. Each gas is the one written molecule, though some would condense or form dimers, as those of Al and Ga do strongly. Plane-wave PAW DFT, with no zero-point terms. Learned potentials proposed the structures, r²SCAN+rVV10 converged them, and any other method is a single point on those. RPBE has no dispersion term, so can put a state that dispersion binds, as it does a large adsorbed molecule, far too high. This sort missed our check against the temperatures at which chlorosilanes and TiCl₄ begin to etch fluoride powders, which tests only an order. Over 17 cases, the energy of an atom's whole removal from one flat face in r²SCAN+rVV10 put 28 of 38 like pairs (74%) in the measured order, where the mark was 75% and chance gives 50%. Those cases rest on seven slabs, and no other ligand or sort of surface was tested. With two or more ligands on the atom, one search alone can miss a far lower form. "], "members": [{"member": "Br", "note": "[surface] + HBr → [Zr with 1 Br] + HF. It starts from a rebuilt surface, 0.06 eV below the prepared one in r²SCAN+rVV10, in which the Zr atom has 6 F as neighbours. HSE06-D3(BJ), rev-vdW-DF2 and above all RPBE put the prepared surface below the rebuilt one, which shifts their values wherever only one side is rebuilt.", "rev-vdW-DF2": 0.28, "ωB97M-V": 0.29}, {"member": "CF₃COO", "note": "[surface] + CF₃COOH → [Zr with 1 CF₃COO] + HF. It starts from a rebuilt surface, 0.06 eV below the prepared one in r²SCAN+rVV10, in which the Zr atom has 6 F as neighbours. HSE06-D3(BJ), rev-vdW-DF2 and above all RPBE put the prepared surface below the rebuilt one, which shifts their values wherever only one side is rebuilt. With 1 CF₃COO, 1 of the surface's own F has gone to a new site, and that state's energy includes this, on which the methods can differ much.", "r²SCAN+rVV10": -0.56, "ωB97M-V": -0.58}, {"member": "CH₃", "note": "[surface] + CH₄ → [Zr with 1 CH₃] + HF. It starts from a rebuilt surface, 0.06 eV below the prepared one in r²SCAN+rVV10, in which the Zr atom has 6 F as neighbours. HSE06-D3(BJ), rev-vdW-DF2 and above all RPBE put the prepared surface below the rebuilt one, which shifts their values wherever only one side is rebuilt.", "r²SCAN+rVV10": 2.47, "HSE06-D3(BJ)": 2.14, "rev-vdW-DF2": 2.24, "ωB97M-V": 2.45}, {"member": "CH₃COO", "note": "[surface] + CH₃COOH → [Zr with 1 CH₃COO] + HF. It starts from a rebuilt surface, 0.06 eV below the prepared one in r²SCAN+rVV10, in which the Zr atom has 6 F as neighbours. HSE06-D3(BJ), rev-vdW-DF2 and above all RPBE put the prepared surface below the rebuilt one, which shifts their values wherever only one side is rebuilt. With 1 CH₃COO, 1 of the surface's own F has gone to a new site, and that state's energy includes this, on which the methods can differ much.", "r²SCAN+rVV10": -0.75, "RPBE": -0.5, "ωB97M-V": -0.79}, {"member": "Cl", "note": "[surface] + HCl → [Zr with 1 Cl] + HF. It starts from a rebuilt surface, 0.06 eV below the prepared one in r²SCAN+rVV10, in which the Zr atom has 6 F as neighbours. HSE06-D3(BJ), rev-vdW-DF2 and above all RPBE put the prepared surface below the rebuilt one, which shifts their values wherever only one side is rebuilt.", "r²SCAN+rVV10": 0.25, "rev-vdW-DF2": 0.28, "ωB97M-V": 0.28}, {"member": "C₂H₅", "note": "[surface] + C₂H₆ → [Zr with 1 C₂H₅] + HF. It starts from a rebuilt surface, 0.06 eV below the prepared one in r²SCAN+rVV10, in which the Zr atom has 6 F as neighbours. HSE06-D3(BJ), rev-vdW-DF2 and above all RPBE put the prepared surface below the rebuilt one, which shifts their values wherever only one side is rebuilt.", "r²SCAN+rVV10": 2.15, "HSE06-D3(BJ)": 1.86, "rev-vdW-DF2": 1.94, "ωB97M-V": 2.16}, {"member": "H", "note": "[surface] + H₂ → [Zr with 1 H] + HF. It starts from a rebuilt surface, 0.06 eV below the prepared one in r²SCAN+rVV10, in which the Zr atom has 6 F as neighbours. HSE06-D3(BJ), rev-vdW-DF2 and above all RPBE put the prepared surface below the rebuilt one, which shifts their values wherever only one side is rebuilt. With 1 H, 1 H lies under the surface, and no way there was calculated. So that state's energy isn't that of binding on top.", "r²SCAN+rVV10": 2.11, "HSE06-D3(BJ)": 1.78, "rev-vdW-DF2": 1.95, "ωB97M-V": 2.06}, {"member": "HCOO", "note": "[surface] + HCOOH → [Zr with 1 HCOO] + HF. It starts from a rebuilt surface, 0.06 eV below the prepared one in r²SCAN+rVV10, in which the Zr atom has 6 F as neighbours. HSE06-D3(BJ), rev-vdW-DF2 and above all RPBE put the prepared surface below the rebuilt one, which shifts their values wherever only one side is rebuilt.", "ωB97M-V": -0.56}, {"member": "I", "note": "[surface] + HI → [Zr with 1 I] + HF. It starts from a rebuilt surface, 0.06 eV below the prepared one in r²SCAN+rVV10, in which the Zr atom has 6 F as neighbours. HSE06-D3(BJ), rev-vdW-DF2 and above all RPBE put the prepared surface below the rebuilt one, which shifts their values wherever only one side is rebuilt. With 1 I, 1 of the surface's own F has gone to a new site, and that state's energy includes this, on which the methods can differ much.", "r²SCAN+rVV10": 0.28, "HSE06-D3(BJ)": 0.03}, {"member": "Me₂amd", "note": "[surface] + H(Me₂amd) → [Zr with 1 Me₂amd] + HF. It starts from a rebuilt surface, 0.06 eV below the prepared one in r²SCAN+rVV10, in which the Zr atom has 6 F as neighbours. HSE06-D3(BJ), rev-vdW-DF2 and above all RPBE put the prepared surface below the rebuilt one, which shifts their values wherever only one side is rebuilt. Me₂amd is N,N'-dimethylacetamidinate.", "r²SCAN+rVV10": -0.41, "rev-vdW-DF2": -0.5, "RPBE": -0.3, "ωB97M-V": -0.44}, {"member": "NH₂", "note": "[surface] + NH₃ → [Zr with 1 NH₂] + HF. It starts from a rebuilt surface, 0.06 eV below the prepared one in r²SCAN+rVV10, in which the Zr atom has 6 F as neighbours. HSE06-D3(BJ), rev-vdW-DF2 and above all RPBE put the prepared surface below the rebuilt one, which shifts their values wherever only one side is rebuilt.", "RPBE": 0.04}, {"member": "NMe₂", "note": "[surface] + HNMe₂ → [Zr with 1 NMe₂] + HF. It starts from a rebuilt surface, 0.06 eV below the prepared one in r²SCAN+rVV10, in which the Zr atom has 6 F as neighbours. HSE06-D3(BJ), rev-vdW-DF2 and above all RPBE put the prepared surface below the rebuilt one, which shifts their values wherever only one side is rebuilt. With 1 NMe₂, the Zr atom has moved 2.2 Å from its place in the rebuilt surface. NMe₂ is dimethylamide.", "r²SCAN+rVV10": 0.55}, {"member": "OCH₃", "note": "[surface] + CH₃OH → [Zr with 1 OCH₃] + HF. It starts from a rebuilt surface, 0.06 eV below the prepared one in r²SCAN+rVV10, in which the Zr atom has 6 F as neighbours. HSE06-D3(BJ), rev-vdW-DF2 and above all RPBE put the prepared surface below the rebuilt one, which shifts their values wherever only one side is rebuilt.", "r²SCAN+rVV10": 0.1, "HSE06-D3(BJ)": -0.08, "rev-vdW-DF2": -0.08, "ωB97M-V": 0.1}, {"member": "OH", "note": "[surface] + H₂O → [Zr with 1 OH] + HF. It starts from a rebuilt surface, 0.06 eV below the prepared one in r²SCAN+rVV10, in which the Zr atom has 6 F as neighbours. HSE06-D3(BJ), rev-vdW-DF2 and above all RPBE put the prepared surface below the rebuilt one, which shifts their values wherever only one side is rebuilt. With 1 OH, 1 of the surface's own F has gone to a new site, and that state's energy includes this, on which the methods can differ much.", "ωB97M-V": 0.12}, {"member": "OiPr", "note": "[surface] + iPrOH → [Zr with 1 OiPr] + HF. It starts from a rebuilt surface, 0.06 eV below the prepared one in r²SCAN+rVV10, in which the Zr atom has 6 F as neighbours. HSE06-D3(BJ), rev-vdW-DF2 and above all RPBE put the prepared surface below the rebuilt one, which shifts their values wherever only one side is rebuilt. OiPr is isopropoxide.", "r²SCAN+rVV10": -0.11, "rev-vdW-DF2": -0.06}, {"member": "acac", "note": "[surface] + Hacac → [Zr with 1 acac] + HF. It starts from a rebuilt surface, 0.06 eV below the prepared one in r²SCAN+rVV10, in which the Zr atom has 6 F as neighbours. HSE06-D3(BJ), rev-vdW-DF2 and above all RPBE put the prepared surface below the rebuilt one, which shifts their values wherever only one side is rebuilt. acac is acetylacetonate.", "HSE06-D3(BJ)": -1.17, "ωB97M-V": -0.9}, {"member": "acnac", "note": "[surface] + Hacnac → [Zr with 1 acnac] + HF. It starts from a rebuilt surface, 0.06 eV below the prepared one in r²SCAN+rVV10, in which the Zr atom has 6 F as neighbours. HSE06-D3(BJ), rev-vdW-DF2 and above all RPBE put the prepared surface below the rebuilt one, which shifts their values wherever only one side is rebuilt. acnac is 4-iminopent-2-en-2-olate.", "r²SCAN+rVV10": -0.84, "HSE06-D3(BJ)": -1.21, "ωB97M-V": -0.9}, {"member": "dmae", "note": "[surface] + Hdmae → [Zr with 1 dmae] + HF. It starts from a rebuilt surface, 0.06 eV below the prepared one in r²SCAN+rVV10, in which the Zr atom has 6 F as neighbours. HSE06-D3(BJ), rev-vdW-DF2 and above all RPBE put the prepared surface below the rebuilt one, which shifts their values wherever only one side is rebuilt. dmae is 2-dimethylaminoethoxide.", "r²SCAN+rVV10": -1.07}, {"member": "hfac", "note": "[surface] + Hhfac → [Zr with 1 hfac] + HF. It starts from a rebuilt surface, 0.06 eV below the prepared one in r²SCAN+rVV10, in which the Zr atom has 6 F as neighbours. HSE06-D3(BJ), rev-vdW-DF2 and above all RPBE put the prepared surface below the rebuilt one, which shifts their values wherever only one side is rebuilt. hfac is hexafluoroacetylacetonate."}, {"member": "tfac", "note": "[surface] + Htfac → [Zr with 1 tfac] + HF. It starts from a rebuilt surface, 0.06 eV below the prepared one in r²SCAN+rVV10, in which the Zr atom has 6 F as neighbours. HSE06-D3(BJ), rev-vdW-DF2 and above all RPBE put the prepared surface below the rebuilt one, which shifts their values wherever only one side is rebuilt. tfac is trifluoroacetylacetonate.", "ωB97M-V": -0.74}]}, {"quantity": "the energy for the atom to leave with its ligands, in eV", "methods_and_checks": ["A model of a step in thermal atomic layer etching. Materials and reagents are varied systematically, so this pair needn't be a known or workable etch. Each value is the energy of its equation's right side less the left, so a large positive one is a very unfavourable step. What isn't in square brackets is a gas. Each gas is the one written molecule, though some would condense or form dimers, as those of Al and Ga do strongly. Plane-wave PAW DFT, with no zero-point terms. Learned potentials proposed the structures, r²SCAN+rVV10 converged them, and any other method is a single point on those. RPBE has no dispersion term, so can put a state that dispersion binds, as it does a large adsorbed molecule, far too high. This sort missed our check against the temperatures at which chlorosilanes and TiCl₄ begin to etch fluoride powders, which tests only an order. Over 17 cases, the energy of an atom's whole removal from one flat face in r²SCAN+rVV10 put 28 of 38 like pairs (74%) in the measured order, where the mark was 75% and chance gives 50%. Those cases rest on seven slabs, and no other ligand or sort of surface was tested. With two or more ligands on the atom, one search alone can miss a far lower form. "], "members": [{"member": "Br", "note": "[Zr with 1 Br] → [vacancy] + ZrF₃Br. It starts from a rebuilt surface, 0.06 eV below the prepared one in r²SCAN+rVV10, in which the Zr atom has 6 F as neighbours. HSE06-D3(BJ), rev-vdW-DF2 and above all RPBE put the prepared surface below the rebuilt one, which shifts their values wherever only one side is rebuilt.", "r²SCAN+rVV10": 2.03, "HSE06-D3(BJ)": 1.51, "rev-vdW-DF2": 1.16, "ωB97M-V": 2.04}, {"member": "CF₃COO", "note": "[Zr with 1 CF₃COO] → [vacancy] + ZrF₃(CF₃COO). It starts from a rebuilt surface, 0.06 eV below the prepared one in r²SCAN+rVV10, in which the Zr atom has 6 F as neighbours. HSE06-D3(BJ), rev-vdW-DF2 and above all RPBE put the prepared surface below the rebuilt one, which shifts their values wherever only one side is rebuilt. With 1 CF₃COO, 1 of the surface's own F has gone to a new site, and that state's energy includes this, on which the methods can differ much.", "r²SCAN+rVV10": 2.92, "HSE06-D3(BJ)": 2.47, "rev-vdW-DF2": 2.05, "ωB97M-V": 2.96}, {"member": "CH₃", "note": "[Zr with 1 CH₃] → [vacancy] + ZrF₃(CH₃). It starts from a rebuilt surface, 0.06 eV below the prepared one in r²SCAN+rVV10, in which the Zr atom has 6 F as neighbours. HSE06-D3(BJ), rev-vdW-DF2 and above all RPBE put the prepared surface below the rebuilt one, which shifts their values wherever only one side is rebuilt.", "r²SCAN+rVV10": 2.01, "HSE06-D3(BJ)": 1.65, "rev-vdW-DF2": 1.3, "RPBE": -0.28, "ωB97M-V": 1.99}, {"member": "CH₃COO", "note": "[Zr with 1 CH₃COO] → [vacancy] + ZrF₃(CH₃COO). It starts from a rebuilt surface, 0.06 eV below the prepared one in r²SCAN+rVV10, in which the Zr atom has 6 F as neighbours. HSE06-D3(BJ), rev-vdW-DF2 and above all RPBE put the prepared surface below the rebuilt one, which shifts their values wherever only one side is rebuilt. With 1 CH₃COO, 1 of the surface's own F has gone to a new site, and that state's energy includes this, on which the methods can differ much.", "r²SCAN+rVV10": 2.94, "HSE06-D3(BJ)": 2.54, "rev-vdW-DF2": 2.11, "RPBE": -0.04, "ωB97M-V": 3.0}, {"member": "Cl", "note": "[Zr with 1 Cl] → [vacancy] + ZrF₃Cl. It starts from a rebuilt surface, 0.06 eV below the prepared one in r²SCAN+rVV10, in which the Zr atom has 6 F as neighbours. HSE06-D3(BJ), rev-vdW-DF2 and above all RPBE put the prepared surface below the rebuilt one, which shifts their values wherever only one side is rebuilt.", "r²SCAN+rVV10": 2.04, "HSE06-D3(BJ)": 1.5, "rev-vdW-DF2": 1.16, "ωB97M-V": 2.05}, {"member": "C₂H₅", "note": "[Zr with 1 C₂H₅] → [vacancy] + ZrF₃(C₂H₅). It starts from a rebuilt surface, 0.06 eV below the prepared one in r²SCAN+rVV10, in which the Zr atom has 6 F as neighbours. HSE06-D3(BJ), rev-vdW-DF2 and above all RPBE put the prepared surface below the rebuilt one, which shifts their values wherever only one side is rebuilt.", "r²SCAN+rVV10": 2.39, "HSE06-D3(BJ)": 2.01, "rev-vdW-DF2": 1.65, "RPBE": -0.11, "ωB97M-V": 2.37}, {"member": "H", "note": "[Zr with 1 H] → [vacancy] + ZrHF₃. It starts from a rebuilt surface, 0.06 eV below the prepared one in r²SCAN+rVV10, in which the Zr atom has 6 F as neighbours. HSE06-D3(BJ), rev-vdW-DF2 and above all RPBE put the prepared surface below the rebuilt one, which shifts their values wherever only one side is rebuilt. With 1 H, 1 H lies under the surface, and no way there was calculated. So that state's energy isn't that of binding on top.", "r²SCAN+rVV10": 2.24, "HSE06-D3(BJ)": 1.82, "rev-vdW-DF2": 1.46, "ωB97M-V": 2.17}, {"member": "HCOO", "note": "[Zr with 1 HCOO] → [vacancy] + ZrF₃(HCOO). It starts from a rebuilt surface, 0.06 eV below the prepared one in r²SCAN+rVV10, in which the Zr atom has 6 F as neighbours. HSE06-D3(BJ), rev-vdW-DF2 and above all RPBE put the prepared surface below the rebuilt one, which shifts their values wherever only one side is rebuilt.", "r²SCAN+rVV10": 2.83, "HSE06-D3(BJ)": 2.22, "rev-vdW-DF2": 1.85, "ωB97M-V": 2.88}, {"member": "I", "note": "[Zr with 1 I] → [vacancy] + ZrF₃I. It starts from a rebuilt surface, 0.06 eV below the prepared one in r²SCAN+rVV10, in which the Zr atom has 6 F as neighbours. HSE06-D3(BJ), rev-vdW-DF2 and above all RPBE put the prepared surface below the rebuilt one, which shifts their values wherever only one side is rebuilt. With 1 I, 1 of the surface's own F has gone to a new site, and that state's energy includes this, on which the methods can differ much.", "r²SCAN+rVV10": 2.12, "HSE06-D3(BJ)": 1.74, "rev-vdW-DF2": 1.34, "ωB97M-V": 2.16}, {"member": "Me₂amd", "note": "[Zr with 1 Me₂amd] → [vacancy] + ZrF₃(Me₂amd). It starts from a rebuilt surface, 0.06 eV below the prepared one in r²SCAN+rVV10, in which the Zr atom has 6 F as neighbours. HSE06-D3(BJ), rev-vdW-DF2 and above all RPBE put the prepared surface below the rebuilt one, which shifts their values wherever only one side is rebuilt.", "r²SCAN+rVV10": 2.81, "HSE06-D3(BJ)": 2.42, "rev-vdW-DF2": 2.05, "RPBE": -0.01, "ωB97M-V": 2.83}, {"member": "NH₂", "note": "[Zr with 1 NH₂] → [vacancy] + ZrF₃(NH₂). It starts from a rebuilt surface, 0.06 eV below the prepared one in r²SCAN+rVV10, in which the Zr atom has 6 F as neighbours. HSE06-D3(BJ), rev-vdW-DF2 and above all RPBE put the prepared surface below the rebuilt one, which shifts their values wherever only one side is rebuilt.", "r²SCAN+rVV10": 2.69, "HSE06-D3(BJ)": 2.35, "rev-vdW-DF2": 2.0, "RPBE": 0.35, "ωB97M-V": 2.7}, {"member": "NMe₂", "note": "[Zr with 1 NMe₂] → [vacancy] + ZrF₃(NMe₂). It starts from a rebuilt surface, 0.06 eV below the prepared one in r²SCAN+rVV10, in which the Zr atom has 6 F as neighbours. HSE06-D3(BJ), rev-vdW-DF2 and above all RPBE put the prepared surface below the rebuilt one, which shifts their values wherever only one side is rebuilt. With 1 NMe₂, the Zr atom has moved 2.2 Å from its place in the rebuilt surface.", "r²SCAN+rVV10": 2.68, "HSE06-D3(BJ)": 2.33, "rev-vdW-DF2": 1.97, "RPBE": 0.11, "ωB97M-V": 2.62}, {"member": "OCH₃", "note": "[Zr with 1 OCH₃] → [vacancy] + ZrF₃(OCH₃). It starts from a rebuilt surface, 0.06 eV below the prepared one in r²SCAN+rVV10, in which the Zr atom has 6 F as neighbours. HSE06-D3(BJ), rev-vdW-DF2 and above all RPBE put the prepared surface below the rebuilt one, which shifts their values wherever only one side is rebuilt.", "r²SCAN+rVV10": 2.38, "HSE06-D3(BJ)": 1.94, "rev-vdW-DF2": 1.64, "ωB97M-V": 2.37}, {"member": "OH", "note": "[Zr with 1 OH] → [vacancy] + ZrF₃(OH). It starts from a rebuilt surface, 0.06 eV below the prepared one in r²SCAN+rVV10, in which the Zr atom has 6 F as neighbours. HSE06-D3(BJ), rev-vdW-DF2 and above all RPBE put the prepared surface below the rebuilt one, which shifts their values wherever only one side is rebuilt. With 1 OH, 1 of the surface's own F has gone to a new site, and that state's energy includes this, on which the methods can differ much.", "r²SCAN+rVV10": 2.47, "HSE06-D3(BJ)": 1.85, "rev-vdW-DF2": 1.57, "ωB97M-V": 2.47}, {"member": "OiPr", "note": "[Zr with 1 OiPr] → [vacancy] + ZrF₃(OiPr). It starts from a rebuilt surface, 0.06 eV below the prepared one in r²SCAN+rVV10, in which the Zr atom has 6 F as neighbours. HSE06-D3(BJ), rev-vdW-DF2 and above all RPBE put the prepared surface below the rebuilt one, which shifts their values wherever only one side is rebuilt.", "r²SCAN+rVV10": 2.57, "HSE06-D3(BJ)": 1.96, "rev-vdW-DF2": 1.59, "ωB97M-V": 2.59}, {"member": "acac", "note": "[Zr with 1 acac] → [vacancy] + ZrF₃(acac). It starts from a rebuilt surface, 0.06 eV below the prepared one in r²SCAN+rVV10, in which the Zr atom has 6 F as neighbours. HSE06-D3(BJ), rev-vdW-DF2 and above all RPBE put the prepared surface below the rebuilt one, which shifts their values wherever only one side is rebuilt.", "r²SCAN+rVV10": 2.7, "HSE06-D3(BJ)": 2.48, "rev-vdW-DF2": 2.13, "RPBE": 0.56, "ωB97M-V": 2.71}, {"member": "acnac", "note": "[Zr with 1 acnac] → [vacancy] + ZrF₃(acnac). It starts from a rebuilt surface, 0.06 eV below the prepared one in r²SCAN+rVV10, in which the Zr atom has 6 F as neighbours. HSE06-D3(BJ), rev-vdW-DF2 and above all RPBE put the prepared surface below the rebuilt one, which shifts their values wherever only one side is rebuilt.", "r²SCAN+rVV10": 2.79, "HSE06-D3(BJ)": 2.58, "rev-vdW-DF2": 2.19, "RPBE": 0.57, "ωB97M-V": 2.82}, {"member": "dmae", "note": "[Zr with 1 dmae] → [vacancy] + ZrF₃(dmae). It starts from a rebuilt surface, 0.06 eV below the prepared one in r²SCAN+rVV10, in which the Zr atom has 6 F as neighbours. HSE06-D3(BJ), rev-vdW-DF2 and above all RPBE put the prepared surface below the rebuilt one, which shifts their values wherever only one side is rebuilt.", "r²SCAN+rVV10": 2.88, "HSE06-D3(BJ)": 2.53, "rev-vdW-DF2": 2.25, "ωB97M-V": 2.9}, {"member": "hfac", "note": "[Zr with 1 hfac] → [vacancy] + ZrF₃(hfac). It starts from a rebuilt surface, 0.06 eV below the prepared one in r²SCAN+rVV10, in which the Zr atom has 6 F as neighbours. HSE06-D3(BJ), rev-vdW-DF2 and above all RPBE put the prepared surface below the rebuilt one, which shifts their values wherever only one side is rebuilt.", "r²SCAN+rVV10": 2.51, "HSE06-D3(BJ)": 2.09, "ωB97M-V": 2.52}, {"member": "tfac", "note": "[Zr with 1 tfac] → [vacancy] + ZrF₃(tfac). It starts from a rebuilt surface, 0.06 eV below the prepared one in r²SCAN+rVV10, in which the Zr atom has 6 F as neighbours. HSE06-D3(BJ), rev-vdW-DF2 and above all RPBE put the prepared surface below the rebuilt one, which shifts their values wherever only one side is rebuilt.", "r²SCAN+rVV10": 2.63, "HSE06-D3(BJ)": 2.24, "rev-vdW-DF2": 1.87, "RPBE": -0.13, "ωB97M-V": 2.66}]}, {"quantity": "the energy of the whole removal from this site, in eV", "methods_and_checks": ["A model of a step in thermal atomic layer etching. Materials and reagents are varied systematically, so this pair needn't be a known or workable etch. Each value is the energy of its equation's right side less the left, so a large positive one is a very unfavourable step. What isn't in square brackets is a gas. Each gas is the one written molecule, though some would condense or form dimers, as those of Al and Ga do strongly. Plane-wave PAW DFT, with no zero-point terms. Learned potentials proposed the structures, r²SCAN+rVV10 converged them, and any other method is a single point on those. RPBE has no dispersion term, so can put a state that dispersion binds, as it does a large adsorbed molecule, far too high. This sort missed our check against the temperatures at which chlorosilanes and TiCl₄ begin to etch fluoride powders, which tests only an order. Over 17 cases, the energy of an atom's whole removal from one flat face in r²SCAN+rVV10 put 28 of 38 like pairs (74%) in the measured order, where the mark was 75% and chance gives 50%. Those cases rest on seven slabs, and no other ligand or sort of surface was tested. With two or more ligands on the atom, one search alone can miss a far lower form. "], "members": [{"member": "Br", "note": "[surface] + HBr → [vacancy] + ZrF₃Br + HF. It starts from a rebuilt surface, 0.06 eV below the prepared one in r²SCAN+rVV10, in which the Zr atom has 6 F as neighbours. HSE06-D3(BJ), rev-vdW-DF2 and above all RPBE put the prepared surface below the rebuilt one, which shifts their values wherever only one side is rebuilt.", "r²SCAN+rVV10": 2.28, "rev-vdW-DF2": 1.44, "ωB97M-V": 2.33}, {"member": "CF₃COO", "note": "[surface] + CF₃COOH → [vacancy] + ZrF₃(CF₃COO) + HF. It starts from a rebuilt surface, 0.06 eV below the prepared one in r²SCAN+rVV10, in which the Zr atom has 6 F as neighbours. HSE06-D3(BJ), rev-vdW-DF2 and above all RPBE put the prepared surface below the rebuilt one, which shifts their values wherever only one side is rebuilt.", "r²SCAN+rVV10": 2.36, "HSE06-D3(BJ)": 1.82, "rev-vdW-DF2": 1.54, "RPBE": -0.4, "ωB97M-V": 2.38}, {"member": "CH₃", "note": "[surface] + CH₄ → [vacancy] + ZrF₃(CH₃) + HF. It starts from a rebuilt surface, 0.06 eV below the prepared one in r²SCAN+rVV10, in which the Zr atom has 6 F as neighbours. HSE06-D3(BJ), rev-vdW-DF2 and above all RPBE put the prepared surface below the rebuilt one, which shifts their values wherever only one side is rebuilt.", "r²SCAN+rVV10": 4.49, "HSE06-D3(BJ)": 3.8, "rev-vdW-DF2": 3.54, "ωB97M-V": 4.45}, {"member": "CH₃COO", "note": "[surface] + CH₃COOH → [vacancy] + ZrF₃(CH₃COO) + HF. It starts from a rebuilt surface, 0.06 eV below the prepared one in r²SCAN+rVV10, in which the Zr atom has 6 F as neighbours. HSE06-D3(BJ), rev-vdW-DF2 and above all RPBE put the prepared surface below the rebuilt one, which shifts their values wherever only one side is rebuilt.", "r²SCAN+rVV10": 2.19, "HSE06-D3(BJ)": 1.65, "rev-vdW-DF2": 1.38, "ωB97M-V": 2.21}, {"member": "Cl", "note": "[surface] + HCl → [vacancy] + ZrF₃Cl + HF. It starts from a rebuilt surface, 0.06 eV below the prepared one in r²SCAN+rVV10, in which the Zr atom has 6 F as neighbours. HSE06-D3(BJ), rev-vdW-DF2 and above all RPBE put the prepared surface below the rebuilt one, which shifts their values wherever only one side is rebuilt.", "r²SCAN+rVV10": 2.29, "HSE06-D3(BJ)": 1.68, "rev-vdW-DF2": 1.44, "ωB97M-V": 2.33}, {"member": "C₂H₅", "note": "[surface] + C₂H₆ → [vacancy] + ZrF₃(C₂H₅) + HF. It starts from a rebuilt surface, 0.06 eV below the prepared one in r²SCAN+rVV10, in which the Zr atom has 6 F as neighbours. HSE06-D3(BJ), rev-vdW-DF2 and above all RPBE put the prepared surface below the rebuilt one, which shifts their values wherever only one side is rebuilt.", "r²SCAN+rVV10": 4.54, "HSE06-D3(BJ)": 3.86, "rev-vdW-DF2": 3.59, "ωB97M-V": 4.53}, {"member": "H", "note": "[surface] + H₂ → [vacancy] + ZrHF₃ + HF. It starts from a rebuilt surface, 0.06 eV below the prepared one in r²SCAN+rVV10, in which the Zr atom has 6 F as neighbours. HSE06-D3(BJ), rev-vdW-DF2 and above all RPBE put the prepared surface below the rebuilt one, which shifts their values wherever only one side is rebuilt.", "r²SCAN+rVV10": 4.35, "HSE06-D3(BJ)": 3.6, "rev-vdW-DF2": 3.41, "ωB97M-V": 4.23}, {"member": "HCOO", "note": "[surface] + HCOOH → [vacancy] + ZrF₃(HCOO) + HF. It starts from a rebuilt surface, 0.06 eV below the prepared one in r²SCAN+rVV10, in which the Zr atom has 6 F as neighbours. HSE06-D3(BJ), rev-vdW-DF2 and above all RPBE put the prepared surface below the rebuilt one, which shifts their values wherever only one side is rebuilt.", "r²SCAN+rVV10": 2.31, "HSE06-D3(BJ)": 1.77, "rev-vdW-DF2": 1.5, "ωB97M-V": 2.32}, {"member": "I", "note": "[surface] + HI → [vacancy] + ZrF₃I + HF. It starts from a rebuilt surface, 0.06 eV below the prepared one in r²SCAN+rVV10, in which the Zr atom has 6 F as neighbours. HSE06-D3(BJ), rev-vdW-DF2 and above all RPBE put the prepared surface below the rebuilt one, which shifts their values wherever only one side is rebuilt.", "r²SCAN+rVV10": 2.4, "HSE06-D3(BJ)": 1.77, "rev-vdW-DF2": 1.58, "ωB97M-V": 2.47}, {"member": "Me₂amd", "note": "[surface] + H(Me₂amd) → [vacancy] + ZrF₃(Me₂amd) + HF. It starts from a rebuilt surface, 0.06 eV below the prepared one in r²SCAN+rVV10, in which the Zr atom has 6 F as neighbours. HSE06-D3(BJ), rev-vdW-DF2 and above all RPBE put the prepared surface below the rebuilt one, which shifts their values wherever only one side is rebuilt.", "r²SCAN+rVV10": 2.4, "HSE06-D3(BJ)": 1.77, "ωB97M-V": 2.39}, {"member": "NH₂", "note": "[surface] + NH₃ → [vacancy] + ZrF₃(NH₂) + HF. It starts from a rebuilt surface, 0.06 eV below the prepared one in r²SCAN+rVV10, in which the Zr atom has 6 F as neighbours. HSE06-D3(BJ), rev-vdW-DF2 and above all RPBE put the prepared surface below the rebuilt one, which shifts their values wherever only one side is rebuilt.", "r²SCAN+rVV10": 3.36, "HSE06-D3(BJ)": 2.72, "rev-vdW-DF2": 2.43, "ωB97M-V": 3.34}, {"member": "NMe₂", "note": "[surface] + HNMe₂ → [vacancy] + ZrF₃(NMe₂) + HF. It starts from a rebuilt surface, 0.06 eV below the prepared one in r²SCAN+rVV10, in which the Zr atom has 6 F as neighbours. HSE06-D3(BJ), rev-vdW-DF2 and above all RPBE put the prepared surface below the rebuilt one, which shifts their values wherever only one side is rebuilt.", "r²SCAN+rVV10": 3.23, "HSE06-D3(BJ)": 2.6, "rev-vdW-DF2": 2.3, "ωB97M-V": 3.26}, {"member": "OCH₃", "note": "[surface] + CH₃OH → [vacancy] + ZrF₃(OCH₃) + HF. It starts from a rebuilt surface, 0.06 eV below the prepared one in r²SCAN+rVV10, in which the Zr atom has 6 F as neighbours. HSE06-D3(BJ), rev-vdW-DF2 and above all RPBE put the prepared surface below the rebuilt one, which shifts their values wherever only one side is rebuilt.", "r²SCAN+rVV10": 2.48, "HSE06-D3(BJ)": 1.86, "ωB97M-V": 2.47}, {"member": "OH", "note": "[surface] + H₂O → [vacancy] + ZrF₃(OH) + HF. It starts from a rebuilt surface, 0.06 eV below the prepared one in r²SCAN+rVV10, in which the Zr atom has 6 F as neighbours. HSE06-D3(BJ), rev-vdW-DF2 and above all RPBE put the prepared surface below the rebuilt one, which shifts their values wherever only one side is rebuilt.", "r²SCAN+rVV10": 2.62, "HSE06-D3(BJ)": 2.02, "rev-vdW-DF2": 1.71, "ωB97M-V": 2.59}, {"member": "OiPr", "note": "[surface] + iPrOH → [vacancy] + ZrF₃(OiPr) + HF. It starts from a rebuilt surface, 0.06 eV below the prepared one in r²SCAN+rVV10, in which the Zr atom has 6 F as neighbours. HSE06-D3(BJ), rev-vdW-DF2 and above all RPBE put the prepared surface below the rebuilt one, which shifts their values wherever only one side is rebuilt.", "r²SCAN+rVV10": 2.45, "HSE06-D3(BJ)": 1.82, "rev-vdW-DF2": 1.53, "ωB97M-V": 2.44}, {"member": "acac", "note": "[surface] + Hacac → [vacancy] + ZrF₃(acac) + HF. It starts from a rebuilt surface, 0.06 eV below the prepared one in r²SCAN+rVV10, in which the Zr atom has 6 F as neighbours. HSE06-D3(BJ), rev-vdW-DF2 and above all RPBE put the prepared surface below the rebuilt one, which shifts their values wherever only one side is rebuilt.", "r²SCAN+rVV10": 1.87, "HSE06-D3(BJ)": 1.31, "ωB97M-V": 1.82}, {"member": "acnac", "note": "[surface] + Hacnac → [vacancy] + ZrF₃(acnac) + HF. It starts from a rebuilt surface, 0.06 eV below the prepared one in r²SCAN+rVV10, in which the Zr atom has 6 F as neighbours. HSE06-D3(BJ), rev-vdW-DF2 and above all RPBE put the prepared surface below the rebuilt one, which shifts their values wherever only one side is rebuilt.", "r²SCAN+rVV10": 1.94, "HSE06-D3(BJ)": 1.37, "ωB97M-V": 1.92}, {"member": "dmae", "note": "[surface] + Hdmae → [vacancy] + ZrF₃(dmae) + HF. It starts from a rebuilt surface, 0.06 eV below the prepared one in r²SCAN+rVV10, in which the Zr atom has 6 F as neighbours. HSE06-D3(BJ), rev-vdW-DF2 and above all RPBE put the prepared surface below the rebuilt one, which shifts their values wherever only one side is rebuilt.", "r²SCAN+rVV10": 1.81, "HSE06-D3(BJ)": 1.29, "ωB97M-V": 1.81}, {"member": "hfac", "note": "[surface] + Hhfac → [vacancy] + ZrF₃(hfac) + HF. It starts from a rebuilt surface, 0.06 eV below the prepared one in r²SCAN+rVV10, in which the Zr atom has 6 F as neighbours. HSE06-D3(BJ), rev-vdW-DF2 and above all RPBE put the prepared surface below the rebuilt one, which shifts their values wherever only one side is rebuilt.", "r²SCAN+rVV10": 2.01, "HSE06-D3(BJ)": 1.47, "ωB97M-V": 2.0}, {"member": "tfac", "note": "[surface] + Htfac → [vacancy] + ZrF₃(tfac) + HF. It starts from a rebuilt surface, 0.06 eV below the prepared one in r²SCAN+rVV10, in which the Zr atom has 6 F as neighbours. HSE06-D3(BJ), rev-vdW-DF2 and above all RPBE put the prepared surface below the rebuilt one, which shifts their values wherever only one side is rebuilt.", "r²SCAN+rVV10": 1.98, "HSE06-D3(BJ)": 1.41, "ωB97M-V": 1.92}]}, {"quantity": "the energy of the whole removal from the bulk crystal, in eV", "methods_and_checks": ["A model of a step in thermal atomic layer etching. Materials and reagents are varied systematically, so this pair needn't be a known or workable etch. Each value is the energy of its equation's right side less the left, so a large positive one is a very unfavourable step. What isn't in square brackets is a gas. Each gas is the one written molecule, though some would condense or form dimers, as those of Al and Ga do strongly. Plane-wave PAW DFT, with no zero-point terms. Learned potentials proposed the structures, r²SCAN+rVV10 converged them, and any other method is a single point on those. RPBE has no dispersion term, so can put a state that dispersion binds, as it does a large adsorbed molecule, far too high. This sort missed our check against the temperatures at which chlorosilanes and TiCl₄ begin to etch fluoride powders, which tests only an order. Over 17 cases, the energy of an atom's whole removal from one flat face in r²SCAN+rVV10 put 28 of 38 like pairs (74%) in the measured order, where the mark was 75% and chance gives 50%. Those cases rest on seven slabs, and no other ligand or sort of surface was tested. With two or more ligands on the atom, one search alone can miss a far lower form. "], "members": [{"member": "Br", "note": "[Zr's share of the crystal] + HBr → ZrF₃Br + HF.", "r²SCAN+rVV10": 2.77, "HSE06-D3(BJ)": 2.41, "rev-vdW-DF2": 2.12, "RPBE": 0.61, "ωB97M-V": 2.83}, {"member": "CF₃COO", "note": "[Zr's share of the crystal] + CF₃COOH → ZrF₃(CF₃COO) + HF.", "r²SCAN+rVV10": 2.85, "HSE06-D3(BJ)": 2.57, "rev-vdW-DF2": 2.21, "RPBE": 0.84, "ωB97M-V": 2.88}, {"member": "CH₃", "note": "[Zr's share of the crystal] + CH₄ → ZrF₃(CH₃) + HF.", "r²SCAN+rVV10": 4.98, "HSE06-D3(BJ)": 4.55, "rev-vdW-DF2": 4.22, "RPBE": 2.7, "ωB97M-V": 4.95}, {"member": "CH₃COO", "note": "[Zr's share of the crystal] + CH₃COOH → ZrF₃(CH₃COO) + HF.", "r²SCAN+rVV10": 2.69, "HSE06-D3(BJ)": 2.4, "rev-vdW-DF2": 2.06, "RPBE": 0.71, "ωB97M-V": 2.71}, {"member": "Cl", "note": "[Zr's share of the crystal] + HCl → ZrF₃Cl + HF.", "r²SCAN+rVV10": 2.79, "HSE06-D3(BJ)": 2.43, "rev-vdW-DF2": 2.12, "RPBE": 0.61, "ωB97M-V": 2.84}, {"member": "C₂H₅", "note": "[Zr's share of the crystal] + C₂H₆ → ZrF₃(C₂H₅) + HF.", "r²SCAN+rVV10": 5.03, "HSE06-D3(BJ)": 4.61, "rev-vdW-DF2": 4.27, "RPBE": 2.8, "ωB97M-V": 5.03}, {"member": "H", "note": "[Zr's share of the crystal] + H₂ → ZrHF₃ + HF.", "r²SCAN+rVV10": 4.84, "HSE06-D3(BJ)": 4.35, "rev-vdW-DF2": 4.09, "RPBE": 2.48, "ωB97M-V": 4.73}, {"member": "HCOO", "note": "[Zr's share of the crystal] + HCOOH → ZrF₃(HCOO) + HF.", "r²SCAN+rVV10": 2.8, "HSE06-D3(BJ)": 2.52, "rev-vdW-DF2": 2.18, "RPBE": 0.81, "ωB97M-V": 2.83}, {"member": "I", "note": "[Zr's share of the crystal] + HI → ZrF₃I + HF.", "r²SCAN+rVV10": 2.89, "HSE06-D3(BJ)": 2.52, "rev-vdW-DF2": 2.26, "ωB97M-V": 2.97}, {"member": "Me₂amd", "note": "[Zr's share of the crystal] + H(Me₂amd) → ZrF₃(Me₂amd) + HF.", "r²SCAN+rVV10": 2.89, "HSE06-D3(BJ)": 2.52, "rev-vdW-DF2": 2.23, "RPBE": 0.94, "ωB97M-V": 2.89}, {"member": "NH₂", "note": "[Zr's share of the crystal] + NH₃ → ZrF₃(NH₂) + HF.", "r²SCAN+rVV10": 3.85, "HSE06-D3(BJ)": 3.46, "rev-vdW-DF2": 3.11, "RPBE": 1.63, "ωB97M-V": 3.84}, {"member": "NMe₂", "note": "[Zr's share of the crystal] + HNMe₂ → ZrF₃(NMe₂) + HF.", "r²SCAN+rVV10": 3.72, "HSE06-D3(BJ)": 3.35, "rev-vdW-DF2": 2.97, "RPBE": 1.57, "ωB97M-V": 3.77}, {"member": "OCH₃", "note": "[Zr's share of the crystal] + CH₃OH → ZrF₃(OCH₃) + HF.", "r²SCAN+rVV10": 2.97, "HSE06-D3(BJ)": 2.61, "rev-vdW-DF2": 2.23, "RPBE": 0.79, "ωB97M-V": 2.97}, {"member": "OH", "note": "[Zr's share of the crystal] + H₂O → ZrF₃(OH) + HF.", "r²SCAN+rVV10": 3.12, "HSE06-D3(BJ)": 2.76, "rev-vdW-DF2": 2.39, "RPBE": 0.94, "ωB97M-V": 3.1}, {"member": "OiPr", "note": "[Zr's share of the crystal] + iPrOH → ZrF₃(OiPr) + HF.", "r²SCAN+rVV10": 2.95, "HSE06-D3(BJ)": 2.57, "rev-vdW-DF2": 2.21, "RPBE": 0.79, "ωB97M-V": 2.95}, {"member": "acac", "note": "[Zr's share of the crystal] + Hacac → ZrF₃(acac) + HF.", "r²SCAN+rVV10": 2.36, "HSE06-D3(BJ)": 2.06, "rev-vdW-DF2": 1.77, "RPBE": 0.48, "ωB97M-V": 2.32}, {"member": "acnac", "note": "[Zr's share of the crystal] + Hacnac → ZrF₃(acnac) + HF.", "r²SCAN+rVV10": 2.43, "HSE06-D3(BJ)": 2.12, "rev-vdW-DF2": 1.83, "RPBE": 0.57, "ωB97M-V": 2.42}, {"member": "dmae", "note": "[Zr's share of the crystal] + Hdmae → ZrF₃(dmae) + HF.", "r²SCAN+rVV10": 2.3, "HSE06-D3(BJ)": 2.04, "RPBE": 0.56, "ωB97M-V": 2.31}, {"member": "hfac", "note": "[Zr's share of the crystal] + Hhfac → ZrF₃(hfac) + HF.", "r²SCAN+rVV10": 2.51, "HSE06-D3(BJ)": 2.22, "rev-vdW-DF2": 1.91, "RPBE": 0.61, "ωB97M-V": 2.5}, {"member": "tfac", "note": "[Zr's share of the crystal] + Htfac → ZrF₃(tfac) + HF.", "r²SCAN+rVV10": 2.47, "HSE06-D3(BJ)": 2.16, "rev-vdW-DF2": 1.88, "RPBE": 0.59, "ωB97M-V": 2.42}]}]}